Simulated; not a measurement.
{"property": "core-level binding energies and their shifts (XPS)", "surface": "Ge(100)-(2×1), with one OH and one H on each dimer, and every OH on the same side of the row", "species": "BCl3 (boron trichloride), after a reaction on the surface. It is split into BCl2HO (with OH from the slab, with no bond to the surface) and Cl (bonded to the surface's Ge). Within the adsorbate 1 B–Cl bond opened. Within the slab 1 Ge–O bond opened.", "structure_from": "r²SCAN+rVV10 in our DFT code relaxed it, after a search with a learned potential. That search was for the whole adsorbate and met this product on the way, so other products may lie lower, and the barrier to it wasn't calculated. In that functional it lies at -1.83 eV from the clean slab and the free adsorbate.", "series": ["Core levels of the products of the adsorption of chlorinating gases on Ge(100)-(2×1), with one OH and one H on each dimer, and every OH on the same side of the row, changing the gas", "Core levels of the products of the adsorption of BCl3 on the hydroxylated (100) faces of Si and Ge, changing the share of Ge", "Core levels of the products of the adsorption of BCl3 on Ge(100), changing how the surface is ended"], "slab": "The slab was cut from the bulk crystal, with 7 atomic layers and an H-capped back. The lowest 2 layers and their H are held. The best arrangements from annealing with the learned potential PET-MAD-S were at most 0.01 eV lower in DFT. Here its cell has 56 Ge, 24 H, 4 O, B and 3 Cl in all, on 1.28 nm², which makes 0.78 of the added species per nm².", "definition": "A binding energy is the energy that takes one electron out of that atom's core shell, with the other electrons relaxed and the nuclei held, as in the main line of an X-ray photoelectron spectrum (XPS). It counts from the clean face's vacuum level, with the substrate's own lines held where they are on the clean face, as spectra are aligned in practice. A measured spectrum counts from the sample's Fermi level, and so lies several eV lower, so it's the distances between the lines here, the substrate's included, that compare with one. A shift is this line less the other, so that a positive one is a higher binding energy. Its initial-state part is the change in the depth of the shell's Kohn–Sham level without a hole, and its final-state part is the rest, which is negative where the hole is better screened. Satellites, multiplets and vibrations are left out.", "method": "Plane-wave PAW DFT in VASP 6.6.1, in r²SCAN, HSE06 and PBEsol, all on that one structure, with a cutoff of 450 eV, real-space projectors, Gaussian smearing of 0.05 eV, a shifted 2×2 mesh, and the Coulomb kernel cut off across the vacuum. The PAW files are Ge_d, H, O, B and Cl_GW. Each energy is the difference of two self-consistent total energies, with and without the hole (ΔSCF). The hole is spherical and has no spin, and the rest of the core is frozen. The runs have no spin. The electron leaves the slab. Our own classical correction turns the thin slab, with a hole in every cell, into a thick solid with one hole. It treats the hole as a charge in a layered dielectric (after Komsa and Pasquarello, Phys. Rev. Lett. 110, 095505, 2013), whose permittivity is the slab's own answer to a field in r²SCAN. With a hole the bands' fillings are held, with few or no empty bands, so VASP's warnings of too few bands and of their order are expected. The energy is minimised until a step gains under 3 meV, or for at most 16 steps (twice, if those still gain over 30), in PBEsol from the ground state's orbitals, and then in each other functional from the last one's. That aims at the state which grows out of the ground state, though where the hole pulls an empty level down, electrons can drift into it. Ge's 3d shell is in the valence, so a hole in its 3p shell stands in for one in 3d. HSE06 took one point of that mesh, plus r²SCAN's change from there to the whole mesh. Charges are Bader's, from critic2, and count the hole's own. They're only a rough guide to a shift, since a hole makes its atom's basin swell, and the border between two atoms of one element moves easily. So a species' gain of Bader electrons overstates what the hole draws from the slab, most of all where its atom is bonded to the surface. A bond here is a distance within about 0.4 Å of the sum of two covalent radii.", "scale": "The calculation gives only differences, so each functional is made to match one measured line of each element, which no shift depends on: B 1s at 199.98 eV in BCl3 gas (as given by Beach, 1985); Cl 2p3/2 at 207.39 eV in HCl gas (as given by Beach, 1985); Ge 3d5/2 at 36.85 eV in GeH4 gas (our estimate from the unresolved doublet's 36.9 eV in Perry and Jolly, 1973, on a later calibration); O 1s at 539.9 eV in H2O gas (as given by Ozaki et al., 2016).", "known_errors": "Our lab check was on bare and ended faces of Si, Ge, diamond and SiC, small organic molecules on Si and Ge, and bare III–V faces. r²SCAN missed 31 measured shifts between two lines of one element in one sample by 0.12 eV on average, or 25% of their mean size (HSE06 by 0.12 eV and PBEsol by 0.14 eV), and by 0.6 at most, and had the right sign in 24 of the 25 of 0.2 eV or more. It missed 6 distances between lines of unlike elements by 0.17 eV on average, or 0.06% (HSE06 by 0.16 eV and PBEsol by 0.24 eV), and by 0.3 at most. In a change of those from one species or surface to another it missed by 0.23 eV, or 25% of the changes' mean size. That met our own marks. It had no case like this one, with such a species on this sort of substrate, so these values' errors may be larger. On the molecules by which we chose the PAW files, r²SCAN's shifts differed on average from those of all-electron PySCF, whose whole core relaxes, by 0.10 eV for B (3%; 5 molecules; 0.12 eV in the final-state part alone), 0.09 eV for Cl (3%; 7 molecules; 0.03 eV in the final-state part alone), 0.04 eV for Ge (1%; 5 molecules; 0.10 eV in the final-state part alone) and 0.03 eV for O (2%; 8 molecules; 0.05 eV in the final-state part alone). In tests on a few insulators and semiconductors, a line moved by 0.03 eV on average and 0.16 at most with the holes twice as far apart, at the same coverage (21 holes, in PBEsol); by 0.03 eV on average and 0.10 at most with a thicker slab (9 holes, in PBEsol); by 0.01 eV on average and 0.08 at most with a finer k-mesh (15 holes, in PBEsol); by 0.03 eV on average and 0.13 at most with a cutoff of 600 eV and exact projectors (9 holes, in r²SCAN). No shift of a surface species from a free molecule was checked against measurements, and such a one also has the error of the face's vacuum level. The lines are for this coverage, and include the field of the species in the other cells. In three PBEsol tests outside metals, a quarter of the coverage moved a line by 0.14 to 0.37 eV, or 14 to 27% of the species' change to the vacuum level. A line also depends on its structure: bonds 0.02 Å shorter moved one molecule's Hf 4f by 0.22 eV.", "substrate": {"about": "Its own lines are of a hole on one atom near the clean slab's middle, which is only 6 Å under its outermost atoms, moved by their initial-state shifts to the mean of that element's atoms there.", "binding_energy_eV": {"Ge 3d5/2": {"r²SCAN": 33.84, "HSE06": 33.95, "PBEsol": 33.87}}, "standard_deviation_of_those_atoms'_levels_in_r²SCAN_eV": {"Ge": 0.11}, "electronic_permittivity_in_the_slab's_middle_in_r²SCAN": 13.7, "change_of_the_vacuum_level_from_the_clean_face's_in_r²SCAN_eV": 0.66}, "lines": [{"line": "B 1s", "atom": "B1", "which_is": "B in BCl2, bonded to 2 Cl, and to O of the surface", "atoms_like_it_with_itself": 1, "bond_lengths_ang": {"Cl": [1.77, 1.77], "surface O": [1.33]}, "height_over_the_clean_face's_outermost_heavy_atom_ang": 1.7, "doubt": "Its energy was slow to settle, probably as electrons drifted into a level that the hole pulls down. So every functional's value may include some or all of that transfer, and a measured line may be split, or lie higher. ", "binding_energy_eV": {"r²SCAN": 197.47, "HSE06": 197.45, "PBEsol": 197.43}, "shifts": [{"from": "free BCl3's B bonded to 3 Cl", "eV": {"r²SCAN": -2.52, "HSE06": -2.53, "PBEsol": -2.55}, "initial-state_part_in_r²SCAN_eV": -1.62, "final-state_part_in_r²SCAN_eV": -0.9}], "in_r²SCAN": {"bader_charge_without_and_with_the_hole_e": [2.18, 1.19], "species'_gain_of_bader_electrons_with_the_hole": 0.52, "correction_for_the_hole's_images_already_included_eV": 3.08}}, {"line": "Cl 2p3/2", "atom": "Cl2", "which_is": "Cl, bonded to Ge of the surface", "atoms_like_it_with_itself": 1, "bond_lengths_ang": {"surface Ge": [2.2]}, "height_over_the_clean_face's_outermost_heavy_atom_ang": 0.4, "binding_energy_eV": {"r²SCAN": 203.28, "HSE06": 203.29, "PBEsol": 203.25}, "shifts": [{"from": "free BCl3's Cl bonded to B", "eV": {"r²SCAN": -3.59, "HSE06": -3.6, "PBEsol": -3.62}, "initial-state_part_in_r²SCAN_eV": -1.01, "final-state_part_in_r²SCAN_eV": -2.58}], "in_r²SCAN": {"bader_charge_without_and_with_the_hole_e": [-0.56, 0.07], "species'_gain_of_bader_electrons_with_the_hole": 0.34, "correction_for_the_hole's_images_already_included_eV": 2.53}}, {"line": "Cl 2p3/2", "atom": "Cl3", "which_is": "Cl in BCl2, bonded to B", "atoms_like_it_with_itself": 2, "bond_lengths_ang": {"B": [1.77]}, "height_over_the_clean_face's_outermost_heavy_atom_ang": 2.9, "binding_energy_eV": {"r²SCAN": 204.56, "HSE06": 204.59, "PBEsol": 204.53}, "shifts": [{"from": "free BCl3's Cl bonded to B", "eV": {"r²SCAN": -2.32, "HSE06": -2.3, "PBEsol": -2.34}, "initial-state_part_in_r²SCAN_eV": -1.22, "final-state_part_in_r²SCAN_eV": -1.1}], "in_r²SCAN": {"bader_charge_without_and_with_the_hole_e": [-0.72, 0.06], "species'_gain_of_bader_electrons_with_the_hole": 0.17, "range_of_the_like_atoms'_initial-state_shifts_from_this_one_eV": [0.0, 0.06], "correction_for_the_hole's_images_already_included_eV": 3.21}}, {"line": "Ge 3d5/2", "atom": "Ge4", "which_is": "surface Ge bonded to 3 Ge, and to Cl of the species", "atoms_like_it_with_itself": 1, "bond_lengths_ang": {"Ge": [2.44, 2.46, 2.51], "species Cl": [2.2]}, "height_over_the_clean_face's_outermost_heavy_atom_ang": -1.7, "binding_energy_eV": {"r²SCAN": 34.45, "HSE06": 34.58, "PBEsol": 34.41}, "shifts": [{"from": "the substrate's own line", "eV": {"r²SCAN": 0.61, "HSE06": 0.62, "PBEsol": 0.54}, "initial-state_part_in_r²SCAN_eV": 0.44, "final-state_part_in_r²SCAN_eV": 0.17}], "in_r²SCAN": {"bader_charge_without_and_with_the_hole_e": [0.45, 0.19], "correction_for_the_hole's_images_already_included_eV": 2.3}}, {"line": "O 1s", "atom": "O5", "which_is": "surface O bonded to H, and to B of the species", "atoms_like_it_with_itself": 1, "bond_lengths_ang": {"H": [0.99], "species B": [1.33]}, "hydrogen_bonds": ["donated to O, 1.63 Å from the H"], "height_over_the_clean_face's_outermost_heavy_atom_ang": 0.5, "binding_energy_eV": {"r²SCAN": 536.96, "HSE06": 536.97, "PBEsol": 536.93}, "in_r²SCAN": {"bader_charge_without_and_with_the_hole_e": [-1.49, -0.98], "correction_for_the_hole's_images_already_included_eV": 2.89}}], "agreement_of_the_functionals": {"shifts_whose_sign_they_agree_on": 4, "shifts_whose_sign_they_disagree_on": 0, "their_mean_span": "0.05 eV, or 2% of the shifts' mean size"}, "clean_face's_top_atoms'_binding_energies_in_r²SCAN_eV": ["O bonded to H and Ge, 0.0 Å deep: 536.06", "Ge bonded to O and 3 Ge, 1.7 Å deep: 34.35", "Ge bonded to H and 3 Ge, 1.6 Å deep: 33.93", "Ge bonded to 4 Ge, 2.9 Å deep: 33.77"], "structure": {"about": "In Å, with z along the outward normal. The atoms with lines are numbered, and the rest of the species and the slab's nearest atoms follow.", "cell_ang": [[11.313, 0.0, 0.0], [0.0, 11.313, 0.0], [0.0, 0.0, 24.0]], "atoms": ["B1 0.00 0.00 0.00", "Cl2 3.13 0.34 -1.37", "Cl3 0.61 -1.14 1.20", "Ge4 3.45 -0.37 -3.43", "O5 -0.37 -0.38 -1.22", "Cl -0.15 1.70 0.47", "H -0.29 -1.35 -1.38", "Ge 4.37 1.51 -4.70", "Ge 1.49 -1.31 -4.57", "Ge 5.20 -2.16 -3.37", "O -0.10 -2.93 -1.77", "H -2.98 0.31 -1.90", "H -0.07 3.19 -1.93", "H 5.14 2.37 -1.33", "H -0.81 -3.55 -1.55", "H 5.54 -2.48 -1.91"]}, "run_times": ["the ground state of a slab in VASP, in PBEsol and then r²SCAN, with its answer to a field (88 atoms): 1,906 s on 16 vCPUs (AMD EPYC).", "the ground state of a slab in VASP, in PBEsol and then r²SCAN and then HSE06 (88 atoms): 2,461 s on 16 vCPUs (AMD EPYC).", "a core hole of a slab in VASP, in PBEsol and then r²SCAN, 5 runs (88 atoms): 857 to 942 s each on 16 vCPUs (AMD EPYC, Intel Xeon).", "a core hole of a slab in VASP, in PBEsol and then r²SCAN and then HSE06, 5 runs (88 atoms): 1,465 to 1,720 s each on 16 vCPUs (AMD EPYC, Intel Xeon)."]}